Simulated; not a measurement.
{"material": "amorphous B₀.₈Sc₀.₂O₁.₅ on Ge", "family": "amorphous insulators on silicon, germanium and other cubic channels", "design": {"channel": "Ge", "host": "B", "guest": "Sc", "share": 0.2, "nitrogen": 0}, "what": "one periodic stack of amorphous B₀.₈Sc₀.₂O₁.₅ and Ge(001), with two interfaces", "formula": "Sc12B48Ge88O106", "method": "A stack is periodic, with two abrupt interfaces on Ge(001), and has no native oxide, interlayer, hydrogen or fixed charge. The insulator has just enough extra anions to take the electrons of the faces' cut bonds. The insulator was melted and quenched between the faces by the learned potential PET-MAD, with every mass set to 25 u, under restraints that keep the channel whole, its back bonds free of anions, the anions apart and the film unpolarised. Then r²SCAN relaxed it for up to about eight steps at one k-point, with the channel's inner planes held, and lined up the two sides by the potentials at their atoms. The insulator's edges are medians over 6 cells of the glass alone, which PET-MAD quenched and r²SCAN relaxed. They are from PBE0 with 1/ε∞ of exact exchange, in one snapshot of PET-MAD's zero-point and 300 K vibrations. The channel's edges are HSE06's at r²SCAN's lattice, with the valence edge raised as spin–orbit coupling raises r²SCAN's. The code is our DFT code, but for the channel's lattice and spin–orbit shift and the glass's ε∞, which are VASP's.", "check_against_measurements": {"summary": "This method failed its check, against internal photoemission from one group on 12 channels and photoemission from seven groups on silicon. Between channels, a change in the insulator's conduction edge over the channel's valence edge was 0.68 eV off (root mean square), where 0.5 was allowed and predicting no change gives 0.70. A change of insulator was 0.69 eV off for electrons, against 0.64, and 0.87 for holes, against 0.92. Without silica, both were about twice as far off as predicting no change. Against internal photoemission, the conduction edges of insulators other than silica lay 0.5 eV too low on silicon, on average, and 0.5 eV too high on germanium. Barriers for holes were 0.7 eV too high on average, and Al₂O₃'s and HfO₂'s on silicon 0.9 to 2.3 eV too high. Nine of the alloy channels weren't compared, SiGe among them. The channel's gap, which the barrier for electrons subtracts, is unchecked, as are the density, the permittivity and the bonds.", "properties": {}}, "caveats": ["The potential feels no long-range field, and it sets where the ions near the interface end up, and so the interface's dipole. Melting eight pairs again in r²SCAN moved their mean barriers by up to 0.7 eV, and the standard errors leave that out.", "A stack has a gap if r²SCAN gives it over 0.3 eV at its one k-point. The others are averaged in, and the mean is unsound if they are the majority.", "By our own rule, a cell is partly crystallised if its cations' strongest Bragg peak is over half a perfect crystal's. Glassy ones have 0.15 to 0.4 of it, and some lie between.", "The hybrid's gaps of these glasses can miss those of real films by about 2 eV either way. Silica's is 9.9 eV against a measured 8.9 (Afanas'ev and Stesmans, 2000)."], "this_stack": {"electron_barrier_ev": 4.564, "hole_barrier_ev": 3.601, "r2scan_gap_at_one_k_point_ev": 0.802}, "mean_of_all_stacks": {"electron_barrier_ev": 4.499, "hole_barrier_ev": 3.667, "percent_with_a_gap": 80.0}, "partly_crystallised": false, "strongest_bragg_peak_of_the_cations": 0.159, "mean_atom_of_the_channel_faces": {"bonds_to_insulator_anions": 2.125, "bonds_to_insulator_cations": 0.0, "bonds_along_the_face": 0.0, "share_with_under_four_bonds": 0.0}, "largest_force_left_ev_angstrom": 0.264, "quench_ps": 13.8, "structure_from_learned_potential": {"lattice_angstrom": [[11.361, 0.0, 0.0], [0.0, 11.361, 0.0], [0.0, 0.0, 35.501]], "sites_fractional": [["Ge", 0.9973, 0.9615, 0.406], ["Ge", 0.2846, 0.2568, 0.3996], ["Ge", 0.0574, 0.5496, 0.4026], ["Ge", 0.2659, 0.7472, 0.3895], ["Ge", 0.448, 0.967, 0.4036], ["Ge", 0.7733, 0.2504, 0.4012], ["Ge", 0.4856, 0.4701, 0.4001], ["Ge", 0.7764, 0.7628, 0.4004], ["Ge", 0.1306, 0.3744, 0.366], ["Ge", 0.3806, 0.1188, 0.3571], ["Ge", 0.1278, 0.8733, 0.3576], ["Ge", 0.3893, 0.6125, 0.3565], ["Ge", 0.6377, 0.3713, 0.3617], ["Ge", 0.887, 0.1098, 0.3641], ["Ge", 0.6182, 0.8718, 0.3666], ["Ge", 0.8919, 0.628, 0.3608], ["Ge", 0.0012, 0.2499, 0.3238], ["Ge", 0.2485, 0.0024, 0.3189], ["Ge", 0.002, 0.7523, 0.3184], ["Ge", 0.2486, 0.4946, 0.3207], ["Ge", 0.5077, 0.2508, 0.3203], ["Ge", 0.7469, 0.9965, 0.3236], ["Ge", 0.5067, 0.7516, 0.3207], ["Ge", 0.7565, 0.5034, 0.3219], ["Ge", 0.125, 0.125, 0.28], ["Ge", 0.375, 0.375, 0.28], ["Ge", 0.125, 0.625, 0.28], ["Ge", 0.375, 0.875, 0.28], ["Ge", 0.625, 0.125, 0.28], ["Ge", 0.875, 0.375, 0.28], ["Ge", 0.625, 0.625, 0.28], ["Ge", 0.875, 0.875, 0.28], ["Ge", 0.0, 0.0, 0.24], ["Ge", 0.25, 0.25, 0.24], ["Ge", 0.0, 0.5, 0.24], ["Ge", 0.25, 0.75, 0.24], ["Ge", 0.5, 0.0, 0.24], ["Ge", 0.75, 0.25, 0.24], ["Ge", 0.5, 0.5, 0.24], ["Ge", 0.75, 0.75, 0.24], ["Ge", 0.125, 0.375, 0.2], ["Ge", 0.375, 0.125, 0.2], ["Ge", 0.125, 0.875, 0.2], ["Ge", 0.375, 0.625, 0.2], ["Ge", 0.625, 0.375, 0.2], ["Ge", 0.875, 0.125, 0.2], ["Ge", 0.625, 0.875, 0.2], ["Ge", 0.875, 0.625, 0.2], ["Ge", 0.0, 0.25, 0.16], ["Ge", 0.25, 0.0, 0.16], ["Ge", 0.0, 0.75, 0.16], ["Ge", 0.25, 0.5, 0.16], ["Ge", 0.5, 0.25, 0.16], ["Ge", 0.75, 0.0, 0.16], ["Ge", 0.5, 0.75, 0.16], ["Ge", 0.75, 0.5, 0.16], ["Ge", 0.125, 0.125, 0.12], ["Ge", 0.375, 0.375, 0.12], ["Ge", 0.125, 0.625, 0.12], ["Ge", 0.375, 0.875, 0.12], ["Ge", 0.625, 0.125, 0.12], ["Ge", 0.875, 0.375, 0.12], ["Ge", 0.625, 0.625, 0.12], ["Ge", 0.875, 0.875, 0.12], ["Ge", 0.0026, 0.9965, 0.0795], ["Ge", 0.2514, 0.2497, 0.0806], ["Ge", 0.0013, 0.4989, 0.0804], ["Ge", 0.2548, 0.7412, 0.0798], ["Ge", 0.5041, 0.9995, 0.0794], ["Ge", 0.7505, 0.2532, 0.0788], ["Ge", 0.5023, 0.4993, 0.078], ["Ge", 0.7461, 0.7551, 0.0819], ["Ge", 0.1442, 0.389, 0.0417], ["Ge", 0.3741, 0.122, 0.0412], ["Ge", 0.1252, 0.8613, 0.0414], ["Ge", 0.394, 0.6379, 0.0366], ["Ge", 0.6255, 0.3735, 0.0358], ["Ge", 0.8838, 0.1313, 0.0409], ["Ge", 0.6416, 0.8868, 0.0392], ["Ge", 0.8617, 0.6215, 0.0461], ["Ge", 0.0304, 0.2484, 0.0075], ["Ge", 0.2787, 0.962, 0.0054], ["Ge", 0.9865, 0.7335, 0.0063], ["Ge", 0.2958, 0.4823, 0.9993], ["Ge", 0.5069, 0.2283, 0.9982], ["Ge", 0.7486, 0.0319, 0.9968], ["Ge", 0.5229, 0.7747, 0.9949], ["Ge", 0.7177, 0.5416, 0.0016], ["O", 0.2952, 0.4267, 0.6356], ["O", 0.4528, 0.2108, 0.9496], ["O", 0.0103, 0.8361, 0.5668], ["O", 0.301, 0.2994, 0.5596], ["O", 0.4246, 0.548, 0.7358], ["O", 0.8204, 0.8025, 0.5871], ["B", 0.4092, 0.6289, 0.7644], ["B", 0.3019, 0.1023, 0.8961], ["B", 0.6222, 0.7387, 0.6473], ["B", 0.4734, 0.5217, 0.5419], ["O", 0.2717, 0.1575, 0.4377], ["O", 0.1257, 0.9966, 0.8232], ["O", 0.2984, 0.6207, 0.7817], ["B", 0.1081, 0.8179, 0.5454], ["B", 0.1203, 0.0752, 0.9578], ["O", 0.6158, 0.8627, 0.6484], ["B", 0.7812, 0.4274, 0.935], ["O", 0.5403, 0.0185, 0.5471], ["Sc", 0.4441, 0.3229, 0.6096], ["B", 0.4799, 0.6704, 0.8942], ["B", 0.5409, 0.8987, 0.5514], ["Sc", 0.5895, 0.5398, 0.7063], ["B", 0.16, 0.0462, 0.7395], ["O", 0.4686, 0.3854, 0.9102], ["B", 0.3011, 0.3328, 0.6633], ["O", 0.4539, 0.0465, 0.4462], ["O", 0.3555, 0.4039, 0.8507], ["B", 0.6746, 0.4005, 0.6521], ["O", 0.3923, 0.7412, 0.9048], ["O", 0.0578, 0.6101, 0.985], ["O", 0.6563, 0.6171, 0.7495], ["O", 0.8525, 0.852, 0.522], ["O", 0.6245, 0.3258, 0.8705], ["B", 0.0614, 0.0783, 0.8009], ["O", 0.8283, 0.3422, 0.4809], ["B", 0.8701, 0.7895, 0.9371], ["B", 0.3915, 0.3223, 0.941], ["O", 0.5286, 0.9929, 0.763], ["O", 0.5964, 0.6444, 0.4944], ["Sc", 0.9668, 0.432, 0.515], ["O", 0.7592, 0.3631, 0.6227], ["O", 0.9052, 0.1267, 0.8987], ["B", 0.5664, 0.699, 0.5315], ["O", 0.8078, 0.2893, 0.8362], ["Sc", 0.7727, 0.7197, 0.4979], ["O", 0.4014, 0.1402, 0.7884], ["B", 0.7264, 0.7278, 0.5855], ["O", 0.396, 0.8858, 0.9801], ["O", 0.0567, 0.9526, 0.4529], ["O", 0.5473, 0.8214, 0.5229], ["O", 0.8047, 0.5115, 0.9606], ["O", 0.3858, 0.364, 0.418], ["B", 0.2597, 0.5421, 0.6346], ["B", 0.7168, 0.287, 0.4769], ["Sc", 0.3566, 0.215, 0.7354], ["O", 0.6404, 0.297, 0.5045], ["O", 0.6667, 0.3855, 0.9333], ["O", 0.3569, 0.0054, 0.9116], ["O", 0.1423, 0.1685, 0.9834], ["O", 0.1027, 0.9431, 0.7311], ["B", 0.2096, 0.3558, 0.5518], ["B", 0.9675, 0.3382, 0.9347], ["O", 0.3565, 0.2379, 0.6504], ["O", 0.5605, 0.3948, 0.6433], ["O", 0.7605, 0.6995, 0.444], ["O", 0.1167, 0.4136, 0.5452], ["O", 0.2311, 0.6012, 0.6672], ["O", 0.6971, 0.224, 0.4441], ["O", 0.6048, 0.0981, 0.9858], ["O", 0.4009, 0.3821, 0.9785], ["O", 0.177, 0.6454, 0.4155], ["B", 0.5494, 0.0883, 0.5788], ["B", 0.1468, 0.8327, 0.7291], ["O", 0.7334, 0.2515, 0.7499], ["O", 0.2881, 0.3309, 0.7713], ["B", 0.9029, 0.073, 0.9319], ["O", 0.5415, 0.8545, 0.5876], ["O", 0.8744, 0.3826, 0.9137], ["O", 0.1845, 0.746, 0.9563], ["O", 0.5722, 0.6753, 0.6743], ["Sc", 0.289, 0.2631, 0.8246], ["O", 0.252, 0.5952, 0.6001], ["O", 0.1654, 0.7783, 0.6954], ["Sc", 0.4804, 0.2879, 0.524], ["O", 0.9546, 0.1156, 0.8138], ["O", 0.4614, 0.5659, 0.8761], ["B", 0.1589, 0.6352, 0.9647], ["B", 0.5339, 0.5544, 0.4783], ["O", 0.733, 0.0028, 0.776], ["B", 0.3741, 0.1315, 0.4587], ["O", 0.4873, 0.7104, 0.7759], ["B", 0.4769, 0.0497, 0.7929], ["O", 0.6144, 0.6439, 0.9836], ["O", 0.0275, 0.3231, 0.4756], ["O", 0.7971, 0.0376, 0.9492], ["O", 0.6569, 0.8214, 0.7604], ["B", 0.591, 0.3628, 0.9046], ["O", 0.3532, 0.8466, 0.4171], ["O", 0.1978, 0.9808, 0.9625], ["O", 0.2004, 0.7585, 0.5618], ["O", 0.4669, 0.4861, 0.503], ["O", 0.1902, 0.1395, 0.9143], ["Sc", 0.2763, 0.8475, 0.9235], ["O", 0.0044, 0.0446, 0.9516], ["O", 0.5876, 0.8474, 0.9488], ["O", 0.5974, 0.6975, 0.9003], ["B", 0.0812, 0.9223, 0.8477], ["B", 0.6385, 0.9371, 0.7664], ["O", 0.5254, 0.2041, 0.5752], ["O", 0.9682, 0.8768, 0.8534], ["O", 0.8645, 0.4084, 0.5625], ["O", 0.9746, 0.7831, 0.917], ["Sc", 0.7938, 0.147, 0.7918], ["O", 0.345, 0.1629, 0.8685], ["O", 0.8773, 0.7952, 0.9754], ["O", 0.4784, 0.6367, 0.5509], ["O", 0.2567, 0.0826, 0.7224], ["B", 0.1914, 0.6589, 0.7652], ["O", 0.2679, 0.3485, 0.6991], ["B", 0.181, 0.2621, 0.9188], ["O", 0.1368, 0.8695, 0.8807], ["Sc", 0.5181, 0.022, 0.9354], ["O", 0.1722, 0.7778, 0.7625], ["B", 0.2136, 0.7106, 0.5967], ["O", 0.3946, 0.189, 0.4905], ["O", 0.5817, 0.0419, 0.6134], ["O", 0.0099, 0.7505, 0.4621], ["O", 0.7171, 0.4357, 0.6848], ["O", 0.1245, 0.2582, 0.8411], ["O", 0.0682, 0.3119, 0.9151], ["O", 0.5962, 0.0493, 0.8893], ["Sc", 0.9704, 0.2364, 0.8595], ["B", 0.6024, 0.7149, 0.7613], ["B", 0.9269, 0.3211, 0.4566], ["O", 0.2743, 0.3271, 0.9277], ["B", 0.0582, 0.8548, 0.4756], ["O", 0.9089, 0.3169, 0.4186], ["O", 0.2343, 0.5424, 0.9581], ["O", 0.6586, 0.1541, 0.8351], ["B", 0.7014, 0.2605, 0.8495], ["B", 0.5821, 0.0683, 0.8523], ["O", 0.9245, 0.6101, 0.5056], ["Sc", 0.2592, 0.4684, 0.7406], ["B", 0.6338, 0.2689, 0.7353], ["B", 0.0161, 0.8334, 0.8863], ["O", 0.6799, 0.6833, 0.6178], ["O", 0.1243, 0.5748, 0.7504], ["B", 0.9819, 0.6388, 0.4723], ["O", 0.1912, 0.7714, 0.6295], ["O", 0.1076, 0.1146, 0.7681], ["O", 0.7682, 0.7894, 0.918], ["O", 0.001, 0.5424, 0.45], ["B", 0.8092, 0.389, 0.5921], ["O", 0.5293, 0.2843, 0.7245], ["O", 0.5099, 0.01, 0.829], ["O", 0.6883, 0.6866, 0.5505], ["O", 0.8597, 0.8916, 0.4113], ["B", 0.1956, 0.7193, 0.6644], ["B", 0.5808, 0.9214, 0.6175], ["O", 0.1183, 0.8552, 0.5089], ["B", 0.4179, 0.4561, 0.8758], ["O", 0.4818, 0.431, 0.5652], ["B", 0.6495, 0.7769, 0.9231], ["B", 0.8928, 0.8345, 0.5571], ["O", 0.5458, 0.5331, 0.4411], ["O", 0.9458, 0.3171, 0.9715]]}, "structure_after_r2scan": {"lattice_angstrom": [[11.361, 0.0, 0.0], [0.0, 11.361, 0.0], [0.0, 0.0, 35.501]], "sites_fractional": [["Ge", 0.988, 0.9658, 0.402], ["Ge", 0.2774, 0.2574, 0.3957], ["Ge", 0.0483, 0.5526, 0.4021], ["Ge", 0.2592, 0.7458, 0.3882], ["Ge", 0.441, 0.9687, 0.4011], ["Ge", 0.7692, 0.2531, 0.398], ["Ge", 0.4812, 0.4665, 0.3971], ["Ge", 0.7672, 0.7658, 0.3989], ["Ge", 0.1235, 0.3777, 0.3661], ["Ge", 0.3758, 0.1195, 0.3548], ["Ge", 0.1235, 0.8729, 0.3568], ["Ge", 0.3847, 0.6125, 0.3558], ["Ge", 0.6343, 0.3721, 0.3597], ["Ge", 0.8827, 0.1136, 0.3619], ["Ge", 0.6117, 0.8725, 0.3655], ["Ge", 0.8855, 0.6301, 0.3611], ["Ge", 0.0002, 0.2518, 0.3225], ["Ge", 0.2459, 0.9998, 0.3177], ["Ge", 0.9988, 0.7503, 0.3178], ["Ge", 0.2456, 0.4935, 0.3202], ["Ge", 0.506, 0.2494, 0.319], ["Ge", 0.7446, 0.9953, 0.3226], ["Ge", 0.5035, 0.7502, 0.3197], ["Ge", 0.7558, 0.5036, 0.3208], ["Ge", 0.125, 0.125, 0.28], ["Ge", 0.375, 0.375, 0.28], ["Ge", 0.125, 0.625, 0.28], ["Ge", 0.375, 0.875, 0.28], ["Ge", 0.625, 0.125, 0.28], ["Ge", 0.875, 0.375, 0.28], ["Ge", 0.625, 0.625, 0.28], ["Ge", 0.875, 0.875, 0.28], ["Ge", 0.0, 0.0, 0.24], ["Ge", 0.25, 0.25, 0.24], ["Ge", 0.0, 0.5, 0.24], ["Ge", 0.25, 0.75, 0.24], ["Ge", 0.5, 0.0, 0.24], ["Ge", 0.75, 0.25, 0.24], ["Ge", 0.5, 0.5, 0.24], ["Ge", 0.75, 0.75, 0.24], ["Ge", 0.125, 0.375, 0.2], ["Ge", 0.375, 0.125, 0.2], ["Ge", 0.125, 0.875, 0.2], ["Ge", 0.375, 0.625, 0.2], ["Ge", 0.625, 0.375, 0.2], ["Ge", 0.875, 0.125, 0.2], ["Ge", 0.625, 0.875, 0.2], ["Ge", 0.875, 0.625, 0.2], ["Ge", 0.0, 0.25, 0.16], ["Ge", 0.25, 0.0, 0.16], ["Ge", 0.0, 0.75, 0.16], ["Ge", 0.25, 0.5, 0.16], ["Ge", 0.5, 0.25, 0.16], ["Ge", 0.75, 0.0, 0.16], ["Ge", 0.5, 0.75, 0.16], ["Ge", 0.75, 0.5, 0.16], ["Ge", 0.125, 0.125, 0.12], ["Ge", 0.375, 0.375, 0.12], ["Ge", 0.125, 0.625, 0.12], ["Ge", 0.375, 0.875, 0.12], ["Ge", 0.625, 0.125, 0.12], ["Ge", 0.875, 0.375, 0.12], ["Ge", 0.625, 0.625, 0.12], ["Ge", 0.875, 0.875, 0.12], ["Ge", 0.9994, 0.9986, 0.0795], ["Ge", 0.2484, 0.2521, 0.0802], ["Ge", 0.9993, 0.5013, 0.0806], ["Ge", 0.2511, 0.7441, 0.0799], ["Ge", 0.501, 0.0028, 0.0797], ["Ge", 0.7466, 0.2558, 0.0793], ["Ge", 0.4998, 0.5014, 0.078], ["Ge", 0.7454, 0.7559, 0.0816], ["Ge", 0.1395, 0.3926, 0.0406], ["Ge", 0.3708, 0.1247, 0.0404], ["Ge", 0.1211, 0.8642, 0.0407], ["Ge", 0.3895, 0.6412, 0.037], ["Ge", 0.6222, 0.3758, 0.0353], ["Ge", 0.875, 0.1311, 0.0411], ["Ge", 0.6362, 0.8881, 0.0394], ["Ge", 0.8616, 0.6233, 0.0447], ["Ge", 0.0168, 0.2541, 0.0094], ["Ge", 0.276, 0.9641, 0.0051], ["Ge", 0.9838, 0.7368, 0.0044], ["Ge", 0.2892, 0.4919, 0.9994], ["Ge", 0.5047, 0.2293, 0.9983], ["Ge", 0.739, 0.0321, 0.9969], ["Ge", 0.5178, 0.7788, 0.9952], ["Ge", 0.7136, 0.5438, 0.0011], ["O", 0.2826, 0.4514, 0.6357], ["O", 0.4491, 0.2224, 0.95], ["O", 0.9688, 0.8396, 0.5671], ["O", 0.2299, 0.2714, 0.58], ["O", 0.3725, 0.5827, 0.737], ["O", 0.7793, 0.8025, 0.5887], ["B", 0.3597, 0.6782, 0.7603], ["B", 0.2984, 0.1206, 0.8938], ["B", 0.5512, 0.7331, 0.6448], ["B", 0.4271, 0.5066, 0.5351], ["O", 0.2586, 0.1528, 0.4321], ["O", 0.0992, 0.0077, 0.8187], ["O", 0.2478, 0.6861, 0.7764], ["B", 0.0648, 0.829, 0.5444], ["B", 0.0988, 0.0671, 0.9653], ["O", 0.5304, 0.8555, 0.6462], ["B", 0.7699, 0.4251, 0.9348], ["O", 0.4952, 0.0043, 0.5426], ["Sc", 0.4012, 0.3165, 0.6067], ["B", 0.4588, 0.6851, 0.8959], ["B", 0.492, 0.8843, 0.5475], ["Sc", 0.5316, 0.5481, 0.7078], ["B", 0.1136, 0.0685, 0.7318], ["O", 0.4557, 0.4, 0.9109], ["B", 0.2865, 0.3733, 0.6673], ["O", 0.4435, 0.0488, 0.4437], ["O", 0.3354, 0.4155, 0.8528], ["B", 0.641, 0.418, 0.6435], ["O", 0.3948, 0.7832, 0.8997], ["O", 0.0599, 0.6187, 0.9822], ["O", 0.6078, 0.6455, 0.7447], ["O", 0.8088, 0.8562, 0.5237], ["O", 0.6122, 0.3638, 0.8686], ["B", 0.019, 0.0764, 0.7975], ["O", 0.8151, 0.3509, 0.4771], ["B", 0.8585, 0.7895, 0.9363], ["B", 0.3826, 0.3314, 0.9439], ["O", 0.5011, 0.0202, 0.7588], ["O", 0.5807, 0.6297, 0.494], ["Sc", 0.9508, 0.4411, 0.5124], ["O", 0.7556, 0.4202, 0.6227], ["O", 0.9005, 0.1257, 0.9006], ["B", 0.5384, 0.6837, 0.5303], ["O", 0.7929, 0.305, 0.8367], ["Sc", 0.7451, 0.7193, 0.4982], ["O", 0.3776, 0.1695, 0.7846], ["B", 0.6843, 0.7289, 0.5868], ["O", 0.3892, 0.8875, 0.9791], ["O", 0.0361, 0.9631, 0.45], ["O", 0.5121, 0.805, 0.5201], ["O", 0.7958, 0.5122, 0.9592], ["O", 0.3809, 0.3607, 0.4145], ["B", 0.2329, 0.5613, 0.6323], ["B", 0.7066, 0.2905, 0.4729], ["Sc", 0.3216, 0.2556, 0.7339], ["O", 0.626, 0.2988, 0.4996], ["O", 0.6547, 0.3844, 0.9335], ["O", 0.3519, 0.0255, 0.9116], ["O", 0.1253, 0.1639, 0.9869], ["O", 0.089, 0.9728, 0.7093], ["B", 0.1586, 0.3375, 0.5637], ["B", 0.9572, 0.3375, 0.9352], ["O", 0.3502, 0.2758, 0.6615], ["O", 0.5503, 0.3839, 0.6221], ["O", 0.7474, 0.7147, 0.444], ["O", 0.0841, 0.4057, 0.5483], ["O", 0.1904, 0.6176, 0.6635], ["O", 0.6918, 0.2239, 0.4406], ["O", 0.598, 0.1001, 0.9841], ["O", 0.3962, 0.3919, 0.9803], ["O", 0.1696, 0.6453, 0.4146], ["B", 0.4884, 0.0765, 0.5738], ["B", 0.0909, 0.8576, 0.7181], ["O", 0.6982, 0.2828, 0.7514], ["O", 0.2521, 0.3616, 0.7729], ["B", 0.8909, 0.0701, 0.9332], ["O", 0.4756, 0.8419, 0.5834], ["O", 0.8626, 0.378, 0.9138], ["O", 0.1756, 0.752, 0.9471], ["O", 0.4961, 0.6614, 0.6685], ["Sc", 0.2693, 0.2793, 0.8245], ["O", 0.2225, 0.6095, 0.5971], ["O", 0.0898, 0.7752, 0.6901], ["Sc", 0.4653, 0.2813, 0.5176], ["O", 0.9233, 0.1222, 0.8154], ["O", 0.409, 0.5858, 0.8818], ["B", 0.1588, 0.6451, 0.9608], ["B", 0.5215, 0.5438, 0.475], ["O", 0.7039, 0.0304, 0.7736], ["B", 0.3564, 0.128, 0.4551], ["O", 0.4444, 0.7573, 0.7685], ["B", 0.453, 0.0782, 0.789], ["O", 0.6089, 0.646, 0.9842], ["O", 0.0154, 0.3334, 0.4733], ["O", 0.7834, 0.032, 0.9485], ["O", 0.6281, 0.8484, 0.7562], ["B", 0.5768, 0.3799, 0.9044], ["O", 0.3457, 0.8493, 0.4144], ["O", 0.1876, 0.9854, 0.9629], ["O", 0.1596, 0.7661, 0.5579], ["O", 0.4435, 0.476, 0.496], ["O", 0.1859, 0.1536, 0.9088], ["Sc", 0.2629, 0.868, 0.9189], ["O", 0.9885, 0.0388, 0.9548], ["O", 0.583, 0.846, 0.9491], ["O", 0.5776, 0.6827, 0.9049], ["B", 0.0615, 0.9335, 0.8446], ["B", 0.61, 0.9643, 0.7631], ["O", 0.4728, 0.1936, 0.5691], ["O", 0.9509, 0.8832, 0.8506], ["O", 0.832, 0.4251, 0.5565], ["O", 0.9608, 0.8002, 0.9154], ["Sc", 0.7685, 0.1712, 0.7911], ["O", 0.3444, 0.1775, 0.8656], ["O", 0.8685, 0.7934, 0.9745], ["O", 0.4488, 0.616, 0.5473], ["O", 0.2035, 0.1386, 0.7247], ["B", 0.1323, 0.7039, 0.7619], ["O", 0.2373, 0.3975, 0.7008], ["B", 0.1736, 0.2681, 0.9193], ["O", 0.1202, 0.8872, 0.8776], ["Sc", 0.5152, 0.0253, 0.9326], ["O", 0.1011, 0.8195, 0.7546], ["B", 0.1738, 0.7206, 0.5932], ["O", 0.3674, 0.1841, 0.4878], ["O", 0.4984, 0.0317, 0.6099], ["O", 0.9942, 0.7601, 0.4591], ["O", 0.6474, 0.4453, 0.6796], ["O", 0.1032, 0.2675, 0.8388], ["O", 0.06, 0.3181, 0.9164], ["O", 0.5804, 0.0675, 0.8853], ["Sc", 0.9549, 0.242, 0.8603], ["B", 0.5615, 0.7483, 0.756], ["B", 0.916, 0.3308, 0.4536], ["O", 0.264, 0.3335, 0.932], ["B", 0.0317, 0.8674, 0.4735], ["O", 0.9016, 0.3247, 0.4155], ["O", 0.2412, 0.5572, 0.9571], ["O", 0.6287, 0.1881, 0.833], ["B", 0.682, 0.289, 0.8483], ["B", 0.5578, 0.0958, 0.8492], ["O", 0.9056, 0.6222, 0.5036], ["Sc", 0.2114, 0.5035, 0.7455], ["B", 0.5997, 0.3168, 0.7395], ["B", 0.0002, 0.8472, 0.8841], ["O", 0.6292, 0.6899, 0.6182], ["O", 0.0715, 0.6067, 0.7547], ["B", 0.963, 0.6501, 0.4704], ["O", 0.1398, 0.7814, 0.6248], ["O", 0.0335, 0.0941, 0.7606], ["O", 0.7563, 0.7715, 0.918], ["O", 0.9854, 0.5515, 0.4489], ["B", 0.7902, 0.4226, 0.589], ["O", 0.4966, 0.3518, 0.7319], ["O", 0.4895, 0.0377, 0.8245], ["O", 0.6544, 0.683, 0.5515], ["O", 0.8488, 0.8982, 0.4039], ["B", 0.1399, 0.7285, 0.6596], ["B", 0.5008, 0.9113, 0.6143], ["O", 0.0727, 0.8767, 0.5092], ["B", 0.393, 0.4692, 0.879], ["O", 0.3989, 0.4112, 0.5554], ["B", 0.6382, 0.7646, 0.925], ["B", 0.8505, 0.837, 0.5587], ["O", 0.5453, 0.5269, 0.4382], ["O", 0.9331, 0.3141, 0.9717]]}, "definitions": "The barrier for holes is the channel's valence edge less the insulator's, and that for electrons is the insulator's conduction edge less the channel's. By our own rule, the glass's valence edge passes over one filled level for every 20 anions, which in oxides usually puts it 0.2 to 0.7 eV under the highest, and with nitrogen can put it further. Its conduction edge passes over up to as many empty levels that are spread over fewer than ten atoms.", "run_times": ["r²SCAN and HSE06 on the channel's crystal in our DFT code (8 atoms): 44 s on 16 vCPUs (Intel Xeon).", "melt, quench and vibrations of the glass with PET-MAD, 6 runs (125 atoms): 2,431 to 2,560 s each on 4 vCPUs (AMD EPYC).", "r²SCAN relaxation of the glass in our DFT code, 6 runs (125 atoms): 290 to 943 s each on 16 vCPUs (AMD EPYC).", "levels of the glass in our DFT code, once with HSE06 and twice with dielectric-dependent PBE0, 6 runs (125 atoms): 259 to 428 s each on 16 vCPUs (AMD EPYC, Intel Xeon).", "melt and quench of the insulator on the channel with PET-MAD, 10 runs (254 atoms): 659 to 2,481 s each on 16 vCPUs (AMD EPYC, Intel Xeon).", "r²SCAN relaxation of the stack in our DFT code, 10 runs (254 atoms): 330 to 753 s each on 16 vCPUs (AMD EPYC, Intel Xeon)."]}